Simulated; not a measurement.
{"formula": "ScZrSi", "space_group": "P-62m", "property": "a calculation that gave no result", "of": {"calculation": "magnetocrystalline anisotropy", "settings": {"functional": "r2SCAN", "self-consistent": false}}, "method": {"name": "magnetocrystalline anisotropy, for the crystal as relaxed in r²SCAN", "program": "dft"}, "caution": "The crystal's structure or ground state is in some doubt; see the notes after the results.", "structure": {"cell": {"a": 7.342, "c": 3.796}, "sites": [["Sc", "3f", 0.2594, 0, 0], ["Zr", "3g", 0.5945, 0, 0.5], ["Si", "1b", 0, 0, 0.5], ["Si", "2c", "1/3", "2/3", 0]], "relaxed_in": "r²SCAN", "starting_structure": "a calculated one from the Alexandria database"}, "ground_state": {"method": "r²SCAN", "program": "dft", "energy_above_hull_meV_per_atom": 62, "magnetic_order": "antiferromagnetic"}, "notes_on_the_results": {"notes": ["The anisotropy is not settled, since the spins' response to spin–orbit coupling could not be solved.", "The remaining notes are on the crystal's structure and ground state.", "DFT often gives a metal weak moments that the real one lacks, so this one's may not be real."]}, "run_times": {"this_calculation": ["r²SCAN single point with force-theorem magnetic anisotropy, stopped by an error (18 atoms, 5×5×5 k-mesh, spin-polarised): 2.0 min on 16 vCPUs (AMD EPYC)."]}}